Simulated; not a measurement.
{"formula": "CsHgI2F", "space_group": "P2_1/m", "property": "orbital make-up of the electronic states", "method": {"name": "r²SCAN+rVV10, with Löwdin's projections of the states", "program": "our DFT code", "known_error": "In our tests on 61 crystals, our DFT code and VASP agreed within 0.05 eV on a centre and 1 point on a share nine times in ten, but another choice of orbitals often changes a share by 10 to 60% of itself, and typically moves a centre by 0.1 eV, or by 0.3 for an early metal's d and 0.7 for a metal's p."}, "notes": ["Our DFT code projects the states on free atoms' orbitals, made orthogonal by Löwdin's method, and our own script averages over energy, so counts and shares are approximate.", "A shell's centre is the mean energy of the middle 80% of its filled states, over all its element's atoms, and its marks are the means around their 10% and 90% points. Its count includes its share of the bonds, so a formally empty shell has one too.", "What a shell has below the lowest energy that is counted, as in the 2s bands of N, O and F, is left out, so its count can be short.", "Energies are from the valence-band top, and states are counted down to −12 eV, or −17 for Cs 5p and Hg 5d. A shell may have gaps between its marks, so its centre is a mean and needn't be a level. Weight in a distant band can pull a mark far out, and the centre too.", "The shares of the highest filled and the lowest empty state are means over any states that are degenerate with them. Those within 0.3 eV can differ, since a flatter band nearby can outweigh that state.", "The empty d shell of Cs isn't projected on, so the other atoms' shares take in part of that weight.", "These states are calculated without spin–orbit coupling, which would split Cs 5p, Hg 5d and I 5p.", "The remaining notes are on the crystal's structure and ground state.", "The gap of a halide in r²SCAN+rVV10 is typically 25 to 35% too narrow, by our tests.", "With spin–orbit coupling a gap in r²SCAN+rVV10 is usually too narrow, so it needn't be nearer the real one than the gap without."], "caution": "Some of these results are doubtful; see the notes after them.", "structure": {"cell": {"a": 7.72, "b": 4.665, "c": 10.333, "beta": 106.91}, "sites": [["Cs", "2e", 0.1286, 0.25, 0.3034], ["Hg", "2e", 0.3737, 0.25, 0.8087], ["I", "2e", 0.6571, 0.25, 0.3857], ["I", "2e", 0.7211, 0.25, 0.9577], ["F", "2e", 0.0874, 0.25, 0.7636]], "relaxed_in": "r²SCAN+rVV10", "starting_structure": "a calculated one from the Alexandria database"}, "values": {"filled_shells": {"Cs 5p": {"electrons_per_atom": 6.0, "centre_eV": -6.59, "lower_mark_eV": -6.8, "upper_mark_eV": -5.8}, "Hg 5d": {"electrons_per_atom": 9.9, "centre_eV": -5.61, "lower_mark_eV": -6.1, "upper_mark_eV": -4.3}, "I 5p": {"electrons_per_atom": 5.5, "centre_eV": -0.99, "lower_mark_eV": -3.3, "upper_mark_eV": -0.2}, "F 2p": {"electrons_per_atom": 5.7, "centre_eV": -2.53, "lower_mark_eV": -5.2, "upper_mark_eV": -1.6}}, "shares_within_0.3_eV_of_the_valence_band_top_percent": {"I 5p": 87, "Hg 5d": 6, "F 2p": 5, "the rest": 2}, "shares_within_0.3_eV_of_the_conduction_band_bottom_percent": {"I 5p": 26, "F 2p": 7, "Hg 5d": 2, "the rest": 66}, "shares_of_the_highest_filled_state_percent": {"I 5p": 94, "Hg 5d": 5, "the rest": 1}, "shares_of_the_lowest_empty_state_percent": {"I 5p": 20, "F 2p": 6, "Hg 5d": 2, "the rest": 72}}, "ground_state": {"method": "r²SCAN+rVV10", "program": "our DFT code", "energy_above_hull_meV_per_atom": 19, "magnetic_order": "none"}, "notes_on_the_results": {"notes": ["The highest energy at which Cs 5p holds most of the states is −6.47 eV, and the next band begins 0.30 eV above that.", "The rest of the states lies in shells that aren't named, such as most elements' outer s, or in no orbital, as between the atoms. At the conduction-band bottom it is so large that the named shells are a poor description. Most metals' empty p shells aren't projected on, so their neighbours' counts and shares take in part of that weight.", "The remaining notes are on the crystal's structure and ground state.", "The crystal's strongest bonds, judged by their lengths, formed layers before its relaxation, and now form a three-dimensional network."]}, "run_times": {"this_property": ["Our DFT code, r²SCAN+rVV10 single point with density of states (10 atoms, 72 k-points, 576-point k-mesh for the density of states): 55 s on 16 vCPUs (Intel Xeon)."]}}